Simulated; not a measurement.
{"formula": "LaNi6Cu6", "space_group": "Immm", "property": "relaxed structure and formation energy", "method": {"name": "r²SCAN", "program": "dft", "known_error": "On alloys and other crystals with few anions or none in our tests, it missed measured formation enthalpies by 0.05 eV per atom and volumes by 1.5% on average. Its competing phases and elements may have used any of our builds. Put on one zero, their energies agreed within 0.13 meV per atom in nine of ten, but about one magnetic run in fifty ended in another state."}, "notes": ["A learned potential took the relaxation's first steps, and DFT finished it. No distortion of lower symmetry was looked for, except any that an order of spins or orbitals brings, so the crystal may be unstable against one.", "The hull is built from a list of measured and predicted phases of these elements, in the same method. Most of those were relaxed by a learned potential and then loosely by DFT, which in a few left the potential's cell as it was.", "In our tests the cohesive energies of 22 transition metals missed by 0.4 eV per atom on average, and a compound carries its elements' errors in proportion.", "The states at the Fermi level are averaged over about 0.1 eV.", "A label such as Ni1 counts that element's sites, in the structure's order.", "The formation energy is relative to double hcp La, ferromagnetic fcc Ni and fcc Cu.", "Our list of phases has no other structure of this formula, so none was compared."], "structure": {"cell": {"a": 4.714, "b": 8.341, "c": 8.348}, "sites": [["La", "2a", 0, 0, 0], ["Ni", "4h", 0, 0.2683, 0.5], ["Ni", "8k", 0.25, 0.25, 0.25], ["Cu", "4g", 0, 0.354, 0], ["Cu", "4i", 0, 0, 0.3573], ["Cu", "4j", 0.5, 0, 0.2299]], "relaxed_in": "r²SCAN", "before_relaxation": {"source": "a calculated one from the Alexandria database", "space_group": "Immm", "cell": {"a": 4.798, "b": 8.408, "c": 8.412}, "sites": [["La", "2a", 0, 0, 0], ["Ni", "4h", 0, 0.2706, 0.5], ["Ni", "8k", 0.25, 0.25, 0.25], ["Cu", "4g", 0, 0.3528, 0], ["Cu", "4i", 0, 0, 0.3564], ["Cu", "4j", 0.5, 0, 0.2267]]}}, "values": {"formation_energy_eV_per_atom": -0.061, "energy_above_hull_meV_per_atom": 48, "cohesive_energy_eV_per_atom": 4.31, "band_gap_eV": 0.0, "states_at_fermi_level_per_eV_per_atom": 0.58, "unenhanced_sommerfeld_coefficient_mJ_per_K2_per_mol_of_atoms": 1.36, "density_g_per_cm3": 8.83, "volume_Å3_per_atom": 12.62, "magnetic_order": "none", "dimensions_of_bonding": 3, "is_polar": false, "nearest_neighbours_Å": {"Ni–Ni": 2.36, "Cu–Cu": 2.38, "Ni–Cu": 2.4, "La–Cu": 2.95}, "neighbours": {"La": "8 Cu (2 at 2.95, 2 at 2.98 and 4 at 3.04 Å) and 12 Ni (4 at 3.05 and 8 at 3.18 Å)", "Ni1": "4 Ni at 2.40 Å, 6 Cu (2 at 2.54, 2 at 2.57 and 2 at 2.72 Å) and 2 La at 3.05 Å [distorted icosahedron]", "Ni2": "4 Ni (2 at 2.36 and 2 at 2.40 Å), 6 Cu (2 at 2.40, 2 at 2.55 and 2 at 2.56 Å) and 2 La at 3.18 Å [icosahedron]", "Cu1": "7 Cu (1 at 2.44, 2 at 2.56 and 4 at 2.91 Å), 6 Ni (4 at 2.55 and 2 at 2.57 Å) and 1 La at 2.95 Å", "Cu2": "7 Cu (1 at 2.38, 2 at 2.59 and 4 at 2.91 Å), 6 Ni (2 at 2.54 and 4 at 2.56 Å) and 1 La at 2.98 Å", "Cu3": "6 Ni (4 at 2.40 and 2 at 2.72 Å), 4 Cu (2 at 2.56 and 2 at 2.59 Å) and 2 La at 3.04 Å [distorted icosahedron]"}, "lowest_mixture_of_other_formulas": [{"formula": "LaNi5", "space_group": "P6/mmm", "share_of_atoms": 0.462, "formation_energy_eV_per_atom": -0.235, "structure_is_from": "the Materials Project"}, {"formula": "Cu", "share_of_atoms": 0.462}, {"formula": "Ni", "share_of_atoms": 0.077}], "energy_above_that_mixture_meV_per_atom": 48}, "notes_on_the_results": {"notes": ["The relaxed crystal is itself among the listed phases, one from Alexandria.", "No lower state came from starting with parallel or opposed spins. The first, coarse run had moments, which died in the relaxation."]}, "run_times": {"relaxation_and_ground_state": ["The learned potential PET-OMat, first guess at the structure, which DFT may not use (13 atoms): 11 s on 4 vCPUs (AMD EPYC).", "r²SCAN single point, 6 runs (13 atoms): from 14 s (180 k-points, light settings) to 31 s (180 k-points, spin-polarised, light settings) on 4 vCPUs (Intel Xeon), summing to 2.4 min.", "r²SCAN single point, 5 runs: from 16 s (26 atoms, 90 k-points, spin-polarised, light settings) to 30 s (13 atoms, 180 k-points, spin-polarised, light settings) on 16 vCPUs, summing to 2.0 min.", "r²SCAN relaxation, 2 runs (13 atoms, 256 k-points, spin-polarised, 6 steps): 15 to 46 s each on 16 vCPUs.", "r²SCAN single point with band energies (13 atoms, 320 k-points, bands at 224 k-points): 31 s on 16 vCPUs (Intel Xeon).", "Together these used 67 vCPU-minutes."]}}